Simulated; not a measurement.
{"film": "amorphous In–Ga oxide (In:Ga = 3:1)", "defect": "one added H", "method": "Plane-wave PAW DFT in VASP 6.6.1, with the potentials In_d, Ga_d_GW, Zn, O and H, at 450 eV, in a periodic amorphous cell of about 72 metal atoms, made self-consistent at the one k-point (¼, ¼, ¼). Each run begins with a rough one in PBEsol, which in a charged cell gives a BRMIX warning, as it starts from neutral atoms. Every run is a single point at a structure that r²SCAN relaxed in our DFT code, in a cell that a learned potential had quenched. A defect's structure is a minimum from a search about one site. It needn't be the lowest there, nor its charge the stable one. The cell has one defect for about 100 O, and a uniform background cancels any charge. Its O are matched to the perfect film's by the least movement, which also names any vacant site, and a distance from the defect is from the nearest of that site and its H. r²SCAN and LAK are meta-GGAs, and HSE06 is a screened hybrid. A quadrupole coupling, as NMR sees it, is C_Q = eQV_zz/h, where V_zz is the largest principal value in size of the electric field gradient at the nucleus, with the atoms at rest and no spin. η is that tensor's asymmetry, from 0 to 1, and near 1 the sign of C_Q means little. Q is 2.85783 for ²H, −25.58 for ¹⁷O, 772 for ¹¹⁵In, 107 for ⁷¹Ga and 122 for ⁶⁷Zn, in mb (Pyykkö, Mol. Phys. 116, 1328, 2018), the last good to 8%. The cores are frozen, so their polarisation is left out. The atoms described are any H, any hydroxyl's O, the nearest metal to any H on metal and, where electrons are trapped, the nearby metal or pair of metals whose spheres gain most s electrons in r²SCAN. Beside an H, those must also match the metals that hold the electrons in our DFT code. If that leaves no O or no metal, the most changed one is added, which is that within 4 Å whose 1s level the defect moves most, up or down. In, Ga and Zn count as bonded to O within 2.65, 2.35 and 2.5 Å, and to H within 2.45, 2.2 and 2.25, and H to O within 1.3.", "film's_making": "The film is modelled by 8 cubic, periodic and stoichiometric cells of 180 atoms, with no surface and no hydrogen of their own. A learned potential cooled each from a melt, at 10 K/ps from 1,900 to 700 K, at no pressure. r²SCAN relaxed the cells to zero pressure, though a cube keeps a shear stress of about 1 GPa, and aged them: it put a vacancy (neutral, and +2) or a proton at each O, or a hydride beside each metal atom, relaxed, undid that and relaxed again, and kept any form that was over 0.04 eV lower with no O–O or metal–metal bond. A wider search can still find lower ones. A sputtered or ALD film isn't made so, and its structure may differ.", "known_errors": "Against PySCF's r²SCAN with all electrons in 11 small molecules, the gradients at In, Ga and Zn were on average 10 to 12% too small with the usual potentials, and 2 to 4% with semicore ones, which free the next s and p shells. With either they were about 4% too small at O, and 3% too large at H. In four cells of amorphous InGaZnO₄, semicore potentials raised In's by 10%, Ga's by 9% and Zn's by 4%. No value here is corrected for that. In five defects' cells with the usual potentials, a cutoff of 600 eV or four k-points moved an element's in r²SCAN by under 1% on average. No larger cell was tried, and no second code has repeated a film.", "lab_check": "Against seven measured couplings of Zn, Ga and O in crystalline oxides and hydroxides, r²SCAN's median miss was 20%, which misses our bar of 15%, LAK's 20% and HSE06's 18%. r²SCAN's were 20 to 26% too small at three Ga, 43% at the one Zn, and up to 17% too large at three O. With semicore potentials, which we tried afterwards, its median miss was 18%. We found none at In or H, or in a film.", "series": "Quadrupole couplings: added H atoms in amorphous In–Ga oxide (In:Ga = 3:1)", "cell": {"name": "cell 6, site 169", "atoms_with_no_defect": "In54 Ga18 O108", "side_Å": 13.28, "film's_density_g/cm³": 6.51}, "charge": "−1", "hydrogen_is": "a hydroxyl", "atoms_within_4_Å_of_the_defect_or_described_below,_by_their_numbers_in_this_cell,_xyz_in_Å": "H 180: 0.00 0.00 0.00; O 161: -0.50 -0.69 0.57; O 111: 0.73 1.01 -0.99; In 24: -2.55 -0.03 0.47; In 7: 0.86 -2.41 0.51; O 167: 1.33 -1.78 -1.53; In 12: 2.53 0.03 -1.33; O 169: 2.27 -1.16 1.93; In 13: 1.37 2.89 -0.46; O 89: -1.85 -1.96 -1.92; O 155: -0.10 0.37 3.33; O 90: -0.12 3.26 0.90; O 153: -1.03 0.46 -3.28; In 27: -0.13 -1.56 -3.11; O 99: -3.11 1.36 -1.01; In 40: -0.66 2.30 2.62; O 82: -2.57 1.79 1.73; O 146: 3.34 1.86 -0.57; In 10: -1.64 -1.12 3.34; In 11: -1.80 2.36 -2.53; In 51: -2.61 -3.01 -0.30", "about_this_form": ["Its H is bonded as at charge +1, and metals nearby trap the two further electrons. Except in Ga-rich films with no In, such forms nearly always lie over their site's form at +1 in HSE06, even with the Fermi level at the conduction edge."], "nuclei": [{"nucleus": "²H of atom 180", "is": "a hydroxyl's H", "neighbours_(and_how_many_O_each_metal_has)": "nearest O at 1.028 and 1.59 Å; its O has In at 2.15 Å (3 O), In at 2.20 Å (6 O)", "C_Q_MHz": {"r²SCAN": 0.143, "LAK": 0.14, "HSE06": 0.142}, "η": {"r²SCAN": 0.19, "LAK": 0.2, "HSE06": 0.19}}, {"nucleus": "¹⁷O of atom 161", "is": "a hydroxyl's O", "neighbours_(and_how_many_O_each_metal_has)": "In at 2.15 Å (3 O), In at 2.20 Å (6 O); H at 1.028 Å", "from_the_defect_Å": 1.03, "in_the_perfect_film": "In at 2.17 Å (6 O), In at 2.22 Å (5 O), In at 2.23 Å (5 O), In at 2.31 Å (6 O)", "moved_from_there_Å": 0.98, "in_the_perfect_film_in_r²SCAN": {"C_Q_MHz": -1.75, "η": 0.73}, "C_Q_MHz": {"r²SCAN": 6.31, "LAK": 6.12, "HSE06": 6.47}, "η": {"r²SCAN": 0.17, "LAK": 0.29, "HSE06": 0.14}}, {"nucleus": "¹¹⁵In of atom 24", "is": "a metal with a share of the trapped electrons", "neighbours": "O at 2.10, 2.15 and 2.21 Å; nearest metal In at 3.07 Å", "from_the_defect_Å": 2.59, "in_the_perfect_film": "O at 2.07, 2.16, 2.17, 2.19, 2.24 and 2.53 Å; nearest metal In at 3.15 Å", "moved_from_there_Å": 2.09, "s_electrons_gained_in_r²SCAN": 0.22, "in_the_perfect_film_in_r²SCAN": {"C_Q_MHz": -175, "η": 0.97}, "C_Q_MHz": {"r²SCAN": -236, "LAK": -251, "HSE06": -253}, "η": {"r²SCAN": 0.92, "LAK": 0.87, "HSE06": 0.92}}], "other_atoms_within_4_Å": {"columns": "the atom (and its neighbours), its distance from the defect in Å, C_Q in MHz in the perfect film in r²SCAN, the same here in r²SCAN, LAK and HSE06, and η here in r²SCAN", "rows": ["O 111 (In2, was In3) 1.59 4.60 3.36 3.01 3.65 0.92", "In 7 (6 O) 2.61 -170 256 253 269 0.59", "O 167 (In4) 2.70 3.39 2.69 2.58 2.76 0.69", "In 12 (5 O) 2.85 258 248 244 261 0.92", "O 169 (In3Ga, was In3) 3.20 -3.24 2.44 2.22 2.64 0.77", "In 13 (5 O) 3.23 307 335 331 353 0.19", "O 89 (In3, was In4) 3.31 2.98 -5.00 -4.65 -5.24 0.75", "O 155 (In3Ga, was In3) 3.35 4.76 3.89 3.66 4.07 0.79", "O 90 (In3) 3.39 6.67 6.79 6.36 7.03 0.46", "O 153 (In4) 3.47 -1.27 -2.27 -2.10 -2.37 0.45", "In 27 (6 O) 3.49 171 269 266 285 0.42", "O 99 (In4) 3.54 2.62 -1.63 -1.52 -1.65 0.43", "In 40 (5 O) 3.55 239 280 275 293 0.96", "O 82 (In4, was In3) 3.58 4.28 1.62 1.55 1.66 0.53", "O 146 (In3Ga) 3.87 1.93 2.45 2.36 2.48 0.11", "In 10 (4 O, was 5 O) 3.89 203 -265 -263 -284 0.45", "In 11 (6 O) 3.90 145 218 216 230 0.32", "In 51 (4 O, was 5 O) 4.00 -258 283 280 299 0.93"]}, "run_times": ["r²SCAN ground state, with core levels and field gradients, in VASP, 2 runs (180 to 181 atoms): 853 to 1,096 s each on 16 vCPUs (AMD EPYC).", "LAK ground state, with core levels and field gradients, in VASP (181 atoms): 752 s on 16 vCPUs (AMD EPYC).", "HSE06 ground state, with core levels and field gradients, in VASP (181 atoms): 2,500 s on 16 vCPUs (AMD EPYC)."]}